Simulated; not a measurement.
{"formula": "B0.969Mo0.031P", "space_group": "F-43m", "property": "random alloy", "of": {"alloy": "B1-xMoxP", "x": 0.031}, "method": {"name": "r²SCAN on a special quasirandom cell of 64 atoms, at 0 K and without the entropy of mixing; the gap is HSE06's without spin–orbit coupling, from that cell's highest filled level to its lowest empty one", "program": "The DFT code, and icet 4.0 for the arrangement", "known_error": "In our one test on a magnet of a 4d or 5d metal HSE06's gap was about 2 eV wider than the measured one, and in 44 magnetic insulators of 3d metals it missed by 0.7 eV on average."}, "notes": ["Those differ slightly, which adds to the error of any difference between the runs, and can by itself fail a check.", "The gap is that of one small arrangement, whose outermost levels may lie on a few atoms, so it can differ in a larger cell.", "In our tests two codes' mixing energies differed by up to 1.3 meV per atom, which here would be 0.09 eV in the interaction parameter.", "The cell's spins were started in the antiferromagnetic order that was found for MoP. No other start was tried, so a lower state may exist, and a real alloy's spins may be disordered. The mixing energy is taken from each end member's own lowest state, which for BP has no moments.", "Without a U, r²SCAN's gap in a compound with moments on an open d shell can be several times too narrow, or missing.", "HSE06 can hold up the moments of an open d shell, and open a false gap in a compound that is really a metal, or make a real gap far too wide.", "r²SCAN can choose the wrong magnetic order for an end member, or give one to a crystal that really has none.", "The cell holds a single Mo atom, so it shows an isolated impurity and no clusters.", "The distances are means over each shared site's 4 nearest atoms.", "Our list of phases has no other structure of this formula, so none was compared."], "caution": "Some of these results are doubtful; see the notes after them.", "structure": {"cell": {"a": 4.57}, "sites": [[{"B": 0.969, "Mo": 0.031}, "4a", 0, 0, 0], ["P", "4c", 0.25, 0.25, 0.25]], "relaxed_in": "r²SCAN", "starting_structure": "one between the relaxed BP and MoP, both begun in the structure of BP, which is a measured one from the Crystallography Open Database"}, "values": {"band_gap_eV": 0.88, "mixing_energy_meV_per_atom": 54.6, "interaction_parameter_eV_per_shared_site": 3.605, "formation_energy_eV_per_atom": -0.41, "net_spin_moment_μB_per_atom": 0.02, "mean_sizes_of_spin_moments_in_atomic_spheres_μB": {"Mo": 0.51}, "density_g_per_cm3": 3.09, "volume_Å3_per_atom": 11.93, "volume_above_vegards_law_percent": 0.3, "mean_nearest_neighbour_distances_Å": {"B–P": 1.97, "Mo–P": 2.25}}, "ground_state": {"method": "r²SCAN", "program": "dft", "energy_above_hull_meV_per_atom": 81}, "notes_on_the_results": {"notes": ["By a learned potential, MoP would distort in this structure and gain 363 meV per atom. Its energy and volume leave that out, while the alloy's cell was free to distort, so the mixing energy may be too low, and the departure from Vegard's law may be the distortion's.", "Among measured and predicted phases the hull is of BP (F-43m) and MoP (P-6m2), and lies 26 meV per atom below the end members in this structure, from which the mixing energy is taken.", "The mixing energy takes the end members on the cell's own k-points, and would be 54.5 meV per atom with them on their usual meshes. In our tests on small cells of metals, the k-points left errors of up to 4 meV per atom in the mixing energy.", "One atom has most of the cell's spin, so the net moment is an isolated impurity's, and tells of no order.", "The structure is the supercell's average, in BP's symmetry, and the atoms lie up to 0.27 Å from its sites. A learned potential took the relaxation's first steps, and DFT finished it.", "The formation energy is relative to α-rhombohedral B, bcc Mo and black P (measured enthalpies usually start from red P or else from white P, which lies higher)."]}, "run_times": {"this_property": ["r²SCAN single point, 17 runs: from 3 s (2 atoms, 12×12×12 k-mesh) to 23 s (8 atoms, 432 k-points, spin-polarised, light settings) on 4 vCPUs, summing to 2.7 min.", "r²SCAN single point, 2 runs: 13 s (2 atoms, 9,216 k-points) and 1.8 min (8 atoms, 2,304 k-points, spin-polarised) on 16 vCPUs (AMD EPYC).", "r²SCAN relaxation, 11 runs: from 4 s (2 atoms, 7×7×7 k-mesh, 5 steps) to 24 s (4 atoms, 500 k-points, spin-polarised, 17 steps) on 4 vCPUs, summing to 2.1 min.", "r²SCAN relaxation, 6 runs (spin-polarised): from 8 s (8 atoms, 256 k-points, 2 steps) to 2.9 min (64 atoms, 60 k-points, 4 steps) on 16 vCPUs (AMD EPYC), summing to 6.4 min.", "r²SCAN single point with band energies, 2 runs (2 atoms, 7×7×7 k-mesh): 3 s (bands at 97 k-points) and 5 s (bands at 13 k-points) on 4 vCPUs (Intel Xeon).", "r²SCAN single point with band energies (8 atoms, 588 k-points, bands at 149 k-points, spin-polarised): 18 s on 16 vCPUs (AMD EPYC).", "The learned potential PET-MAD, first guess at the structure, which DFT may not use (2 atoms): 15 s on 4 vCPUs (AMD EPYC).", "r²SCAN relaxation, 8 runs: from 9 s (2 atoms, 13×13×13 k-mesh, 4 steps) to 5.5 min (8 atoms, 256 k-points, spin-polarised, 20 steps) on 16 vCPUs (AMD EPYC), summing to 16 min.", "r²SCAN single point, 3 runs (spin-polarised): from 32 s (4 atoms, 2,916 k-points) to 59 min (64 atoms, 288 k-points) on 16 vCPUs (AMD EPYC), summing to 60 min.", "The learned potential PET-OMat, relaxations of the shaken end members, with the choice of their supercell (64 atoms): 2.0 min on 4 vCPUs (AMD EPYC).", "icet and the learned potential PET-OMat, search for a special quasirandom structure, and its relaxation to start DFT from (64 atoms): 32 s on 4 vCPUs (AMD EPYC).", "r²SCAN single point with band energies, 2 runs (64 atoms, 288 k-points, spin-polarised): 50 min (bands at 14 k-points) and 58 min (bands at 149 k-points) on 16 vCPUs (AMD EPYC).", "HSE06 single point with band energies, 2 runs (64 atoms, 12 k-points, spin-polarised): 2.5 min (bands at 2 k-points) and 4.3 min (bands at 7 k-points) on 32 vCPUs (AMD EPYC).", "HSE06 single point (64 atoms, 12 k-points, spin-polarised): 8.4 min on 32 vCPUs (AMD EPYC).", "Together these used 60 vCPU-hours.", "Its runs, timed or not, include those on its pure end members."]}}